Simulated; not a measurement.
{"formula": "Rb5AuO2S", "space_group": "P4/mmm", "property": "spin–orbit splittings at the band edges", "method": {"name": "r²SCAN with spin–orbit coupling", "program": "dft", "known_error": "In our tests on 11 semiconductors with no atom heavier than tellurium, r²SCAN's split-off energies were typically 5% under the measured ones (in Carrier and Wei, arXiv:cond-mat/0403409), while its gaps are usually too narrow, and its spin splittings have had only one test against measurement (Sakano et al., arXiv:1205.3005)."}, "notes": ["The bands, and so the gap, were made self-consistent with spin–orbit coupling, with no atom moved.", "The crystal has an inversion, which with time reversal keeps every level twofold, so no band's spins are split.", "The remaining notes are on the crystal's structure and ground state.", "In our tests on compounds of Rh, Ir, Pd, Pt or Au with oxygen or a halogen, the gap in r²SCAN+rVV10 was typically 30 to 50% narrower than HSE06's, which may itself be too wide.", "With spin–orbit coupling a gap in r²SCAN+rVV10 is usually too narrow, so it needn't be nearer the real one than the gap without."], "values": {"r²SCAN_gap_without_the_coupling_eV": 1.53, "r²SCAN_gap_with_the_coupling_eV": 1.4, "valence_top_at": "Z", "conduction_bottom_at": "X", "valence_spin_splitting_meV": 0, "valence_spin_splitting_coefficient_α_eV_Å": 0, "conduction_spin_splitting_meV": 0, "conduction_spin_splitting_coefficient_α_eV_Å": 0}, "structure": {"cell": {"a": 5.468, "c": 9.296}, "sites": [["Rb", "1a", 0, 0, 0], ["Rb", "4i", 0, 0.5, 0.2477], ["Au", "1b", 0, 0, 0.5], ["O", "2g", 0, 0, 0.2854], ["S", "1c", 0.5, 0.5, 0]], "relaxed_in": "r²SCAN+rVV10", "starting_structure": "a guess, made by putting other elements into a structure that a learned potential had relaxed, and scaling its cell"}, "ground_state": {"method": "r²SCAN+rVV10", "program": "dft", "energy_above_hull_meV_per_atom": 20, "magnetic_order": "none"}, "notes_on_the_results": {"notes": ["Without the coupling, neither edge is a threefold level that lies clear of the other bands, so no split-off energy is given."]}, "run_times": {"this_property": ["r²SCAN single point, 2 runs (9 atoms): 10 s (36 k-points) and 10 s (128 k-points) on 4 vCPUs (Intel Xeon).", "r²SCAN single point with band energies, 2 runs (9 atoms, 36 k-points): 8 s (bands at 19 k-points) and 11 s (bands at 43 k-points) on 4 vCPUs (Intel Xeon).", "r²SCAN+SOC single point with band energies (9 atoms, 36 k-points, with a search for the band edges over many further k-points): 8 s on 16 vCPUs (Intel Xeon).", "Together these used 4.7 vCPU-minutes."]}}